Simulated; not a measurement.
{"formula": "LaMnNiP2", "space_group": "I-4m2", "property": "optical response and colour of a metal", "method": {"name": "r²SCAN", "program": "dft", "known_error": "In our tests on 21 metals, its reflectance near 633 nm missed the measured one by 4 percentage points in the median, but by 19 to 28 in copper, TiN and AuAl₂, and in an earlier test by 38 in VN."}, "notes": ["The spectrum is that of independent particles, without local fields or spin–orbit coupling. The free electrons' damping isn't calculated, but taken as 0.1 eV. The transitions between bands are smeared by 0.1 eV, and their lifetimes, which would smooth peaks and dips, are left out.", "A reflectance is a flat surface's at normal incidence, and the colour is that of its mirror reflection in daylight. They and ε are means over polarisations. The film is free-standing and has that mean ε, and the sunlight is AM1.5G. The sphere is far smaller than the wavelength, and a value for a range is a mean over photon energy.", "These are the figures of the magnetic order that is given, and can change much with that order. The plasma energy and colour can be far off if the moments are false. r²SCAN misplaces the f levels of La, so the transitions from or to them are unreliable.", "The lowest plasmon is taken as the first energy at which ε₁ rises through zero with an ε₂ under 2, or under 5 if that zero is sharp. The strongest peak of energy loss can lie far higher. Over 8 eV ε₁ often grazes zero, so the plasmon can be many eV wide, and another zero could have counted. Its energy hasn't been tested against measurement.", "The remaining notes are on the crystal's structure and ground state.", "r²SCAN can give a metal moments that are too large, or that the real one lacks, and can choose the wrong order."], "values": {"unscreened_plasma_energy_of_free_electrons_eV": 3.4, "least_unscreened_plasma_energy_over_polarisations_eV": 3.19, "polarisation_of_plasmon_and_onset": "along c", "lowest_plasmon_eV": 15.83, "interband_onset_eV": null, "reflectance_percent": {"450 nm": 43, "550 nm": 48, "633 nm": 47, "650 nm": 47}, "permittivity_at_633_nm": {"ε1": 3.8, "ε2": 17}, "interband_ε2": {"0.5 eV": 32, "0.75 eV": 26, "1 eV": 21, "1.25 eV": 18, "1.5 eV": 17, "2 eV": 16, "3 eV": 8.9, "5 eV": 8.2}, "colour_CIELAB": {"L*": 74, "a*": -2, "b*": 5, "C*": 5}, "sunlight_absorbed_by_an_opaque_piece_percent": 51, "daylight_through_a_10_nm_film_percent": 29, "width_of_hyperbolic_range_eV": 0.0, "absorption_of_a_small_sphere_in_water_um2_per_um3": {"400 to 700 nm": 18, "700 to 1350 nm": 6.7}, "mean_interband_ε2_from_800_to_2500_nm": 22}, "structure": {"cell": {"a": 3.882, "c": 11.417}, "sites": [["La", "2a", 0, 0, 0], ["Mn", "2c", 0, 0.5, 0.25], ["Ni", "2d", 0, 0.5, 0.75], ["P", "4e", 0, 0, 0.362]], "relaxed_in": "r²SCAN", "starting_structure": "a calculated one from the Alexandria database"}, "ground_state": {"method": "r²SCAN", "program": "dft", "energy_above_hull_meV_per_atom": 72, "magnetic_order": "ferromagnetic"}, "notes_on_the_results": {"notes": ["The free electrons' plasma energy is 3.40 eV (3.2 across c and 3.8 along c). The plasmon is given for light polarised along c, where the crystal conducts best. That polarisation's ε₁ first rises through zero at 1.37 eV, but with an ε₂ of 17 that is too damped to count as a plasmon. The lowest zero that is sharp, or has little loss, is the plasmon at 15.83 eV.", "For light polarised along c, the ε₂ of the transitions between bands is already over 1 at 0.3 eV, the lowest energy that is looked at, so no onset is given. A clear window, in which it stays under 1 just above the plasmon, is looked for only where the plasmon lies under 5 eV.", "The absorption of a small sphere of it in water has no strong, clear peak between 0.5 and 5 eV, but rises to 48 μm² per μm³ by 5 eV. The sphere's plasmon needs ε₁ near −3.5 and a small ε₂.", "From 5.53 eV to 6.99 eV, ε₁ is negative for one polarisation and positive for another, and that is the widest of several such stretches. But to count as hyperbolic it has to be larger in size than ε₂ in both, and no such range is 0.05 eV wide. Within that stretch it comes nearest at 6.17 eV, where ε is 1.4 + 6.6i across c and −1.4 + 6.4i along c."]}, "run_times": {"this_property": ["r²SCAN single point with independent-particle optics (5 atoms, 1,200 k-points, 300-point k-mesh for the optics, 79 bands, k·p interpolation between the k-points, spin-polarised): 94 s on 4 vCPUs (AMD EPYC)."]}}